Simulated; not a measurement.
{"material": "amorphous Si₀.₇Sr₀.₃O₁.₇ on 4H-SiC", "family": "amorphous insulators on GaN and silicon carbide", "design": {"channel": "4H-SiC", "host": "Si", "guest": "Sr", "share": 0.3, "nitrogen": 0}, "what": "one periodic stack of amorphous Si₀.₇Sr₀.₃O₁.₇ and 4H-SiC(0001), with two interfaces", "formula": "Sr12C120H24O80Si148", "method": "Quenched from the melt with the learned potential PET-MAD, and partly relaxed in r²SCAN with the channel's inner planes held. The barriers use this stack's line-up, HSE06 edges for the channel, and dielectric-dependent PBE0 edges for the vibrating glass. The channel is two mirrored halves, whose backs are capped with hydrogen and face each other across a gap.", "check_against_measurements": {"summary": "Barriers for holes were compared with 18 photoemission values from three groups, mostly of simple oxides on GaN. A change of insulator within one group's values was 0.63 eV off, against 1.03 eV for predicting no change, but among the metal oxides alone it was hardly better than predicting no change. Barriers for electrons failed the same check (1.6 eV off, no better than no change), and oxynitrides, the interface's own dipole and the other properties are unchecked.", "properties": {"barrier for holes": {"bar": "missed, with an error in a change of 0.63 eV, where 0.5 was allowed and predicting no change gives 1.03", "least_change_taken_as_resolved": "0.65 eV"}}, "failed": {"barrier for electrons": "an error in a change of 1.63 eV, against a bar of 0.50 and 1.60 for predicting no change"}}, "known_limit": "Against 12 measured cases on GaN and SiC, ten of this method's conduction edges were within about 0.8 eV, as often high as low. MgO's was about 3 eV too low, and that of an oxide of Al and Ti 1.5 eV too high. So a change in the barrier for electrons between insulators was no better than predicting none.", "caveats": ["By our own rule, a cell is partly crystallised if its cations' strongest Bragg peak is over half a perfect crystal's. Glassy ones have 0.15 to 0.4 of it, and some lie between.", "The hybrid's gaps of these glasses can miss those of real films by about 2 eV either way. Silica's is 9.9 eV against a measured 8.9 (Afanas'ev and Stesmans, 2000), and MgO's barriers on GaN are 2.3 eV for holes and 0.1 for electrons, against a measured 1.2 and 2.8 (Supardan and colleagues, 2019)."], "against_photoemission": "This very pair wasn't compared. In the check's SiO₂ on 4H-SiC, the insulator's conduction edge over the channel's valence edge is 0.13 eV above one group's measured value, and the barrier for holes is 0.88 eV above one group's measured value. This design may miss by another amount.", "quench_ps": 13.8, "partly_crystallised": false, "strongest_bragg_peak_of_the_cations": 0.142, "barriers_ev": {"electrons": 1.77, "holes": 3.015}, "r2scan_gap_at_one_k_point_ev": 2.941, "largest_force_left_ev_angstrom": 0.076, "structure_from_learned_potential": {"lattice_angstrom": [[9.228, 5.328, 0.0], [-9.228, 5.328, 0.0], [0.0, 0.0, 47.584]], "sites_fractional": [["Si", 0.9981, 0.5096, 0.5785], ["Si", 0.1628, 0.8358, 0.5764], ["Si", 0.9998, 0.0025, 0.5741], ["Si", 0.1648, 0.3315, 0.5773], ["Si", 0.3396, 0.6769, 0.5777], ["Si", 0.3301, 0.168, 0.5752], ["Si", 0.4967, 0.4979, 0.5771], ["Si", 0.6657, 0.8357, 0.5749], ["Si", 0.5021, 0.0063, 0.5751], ["Si", 0.6654, 0.3351, 0.574], ["Si", 0.8308, 0.67, 0.5746], ["Si", 0.83, 0.1695, 0.5759], ["C", 0.1684, 0.6702, 0.5643], ["C", 0.3316, 0.0008, 0.5635], ["C", 0.166, 0.1697, 0.5611], ["C", 0.3314, 0.5032, 0.5648], ["C", 0.5008, 0.8386, 0.5622], ["C", 0.4977, 0.3341, 0.5625], ["C", 0.6626, 0.6663, 0.5629], ["C", 0.8325, 0.0032, 0.5628], ["C", 0.6667, 0.1693, 0.5609], ["C", 0.8327, 0.5031, 0.5624], ["C", 0.9987, 0.8355, 0.5616], ["C", 0.9997, 0.3392, 0.5653], ["Si", 0.167, 0.6669, 0.5238], ["Si", 0.3325, 0.9997, 0.5232], ["Si", 0.1667, 0.1674, 0.5225], ["Si", 0.3327, 0.5005, 0.5239], ["Si", 0.4998, 0.8341, 0.5228], ["Si", 0.4995, 0.3337, 0.5229], ["Si", 0.6656, 0.666, 0.5231], ["Si", 0.833, 0.0006, 0.5229], ["Si", 0.6668, 0.1668, 0.5223], ["Si", 0.8337, 0.5004, 0.5229], ["Si", 0.0001, 0.8337, 0.5226], ["Si", 0.0002, 0.3351, 0.524], ["C", 0.1667, 0.5, 0.5099], ["C", 0.3333, 0.8333, 0.5099], ["C", 0.1667, 1.0, 0.5099], ["C", 0.3333, 0.3333, 0.5099], ["C", 0.5, 0.6667, 0.5099], ["C", 0.5, 0.1667, 0.5099], ["C", 0.6667, 0.5, 0.5099], ["C", 0.8333, 0.8333, 0.5099], ["C", 0.6667, 1.0, 0.5099], ["C", 0.8333, 0.3333, 0.5099], ["C", 0.0, 0.6667, 0.5099], ["C", 0.0, 0.1667, 0.5099], ["Si", 0.1667, 0.5, 0.4701], ["Si", 0.3333, 0.8333, 0.4701], ["Si", 0.1667, 1.0, 0.4701], ["Si", 0.3333, 0.3333, 0.4701], ["Si", 0.5, 0.6667, 0.4701], ["Si", 0.5, 0.1667, 0.4701], ["Si", 0.6667, 0.5, 0.4701], ["Si", 0.8333, 0.8333, 0.4701], ["Si", 0.6667, 1.0, 0.4701], ["Si", 0.8333, 0.3333, 0.4701], ["Si", 0.0, 0.6667, 0.4701], ["Si", 0.0, 0.1667, 0.4701], ["C", 0.1667, 0.6667, 0.4568], ["C", 0.3333, 0.0, 0.4568], ["C", 0.1667, 0.1667, 0.4568], ["C", 0.3333, 0.5, 0.4568], ["C", 0.5, 0.8333, 0.4568], ["C", 0.5, 0.3333, 0.4568], ["C", 0.6667, 0.6667, 0.4568], ["C", 0.8333, 0.0, 0.4568], ["C", 0.6667, 0.1667, 0.4568], ["C", 0.8333, 0.5, 0.4568], ["C", 0.0, 0.8333, 0.4568], ["C", 0.0, 0.3333, 0.4568], ["Si", 0.1667, 0.6667, 0.4172], ["Si", 0.3333, 0.0, 0.4172], ["Si", 0.1667, 0.1667, 0.4172], ["Si", 0.3333, 0.5, 0.4172], ["Si", 0.5, 0.8333, 0.4172], ["Si", 0.5, 0.3333, 0.4172], ["Si", 0.6667, 0.6667, 0.4172], ["Si", 0.8333, 0.0, 0.4172], ["Si", 0.6667, 0.1667, 0.4172], ["Si", 0.8333, 0.5, 0.4172], ["Si", 0.0, 0.8333, 0.4172], ["Si", 0.0, 0.3333, 0.4172], ["C", 1.0, 0.5, 0.4041], ["C", 0.1667, 0.8333, 0.4041], ["C", 0.0, 0.0, 0.4041], ["C", 0.1667, 0.3333, 0.4041], ["C", 0.3333, 0.6667, 0.4041], ["C", 0.3333, 0.1667, 0.4041], ["C", 0.5, 0.5, 0.4041], ["C", 0.6667, 0.8333, 0.4041], ["C", 0.5, 1.0, 0.4041], ["C", 0.6667, 0.3333, 0.4041], ["C", 0.8333, 0.6667, 0.4041], ["C", 0.8333, 0.1667, 0.4041], ["Si", 1.0, 0.5, 0.3643], ["Si", 0.1667, 0.8333, 0.3643], ["Si", 0.0, 0.0, 0.3643], ["Si", 0.1667, 0.3333, 0.3643], ["Si", 0.3333, 0.6667, 0.3643], ["Si", 0.3333, 0.1667, 0.3643], ["Si", 0.5, 0.5, 0.3643], ["Si", 0.6667, 0.8333, 0.3643], ["Si", 0.5, 1.0, 0.3643], ["Si", 0.6667, 0.3333, 0.3643], ["Si", 0.8333, 0.6667, 0.3643], ["Si", 0.8333, 0.1667, 0.3643], ["C", 0.1667, 0.6667, 0.351], ["C", 0.3333, 0.0, 0.351], ["C", 0.1667, 0.1667, 0.351], ["C", 0.3333, 0.5, 0.351], ["C", 0.5, 0.8333, 0.351], ["C", 0.5, 0.3333, 0.351], ["C", 0.6667, 0.6667, 0.351], ["C", 0.8333, 0.0, 0.351], ["C", 0.6667, 0.1667, 0.351], ["C", 0.8333, 0.5, 0.351], ["C", 0.0, 0.8333, 0.351], ["C", 0.0, 0.3333, 0.351], ["H", 0.1667, 0.6667, 0.3285], ["H", 0.3333, 0.0, 0.3285], ["H", 0.1667, 0.1667, 0.3285], ["H", 0.3333, 0.5, 0.3285], ["H", 0.5, 0.8333, 0.3285], ["H", 0.5, 0.3333, 0.3285], ["H", 0.6667, 0.6667, 0.3285], ["H", 0.8333, 0.0, 0.3285], ["H", 0.6667, 0.1667, 0.3285], ["H", 0.8333, 0.5, 0.3285], ["H", 0.0, 0.8333, 0.3285], ["H", 0.0, 0.3333, 0.3285], ["Si", 0.9991, 0.5005, 0.0005], ["Si", 0.1638, 0.8286, 0.9999], ["Si", 0.0059, 0.0026, 0.9976], ["Si", 0.1648, 0.3335, 0.0026], ["Si", 0.3336, 0.6664, 0.0014], ["Si", 0.3315, 0.1655, 0.999], ["Si", 0.4969, 0.5, 0.0001], ["Si", 0.6696, 0.8349, 0.9972], ["Si", 0.5015, 0.0015, 0.0002], ["Si", 0.6662, 0.3347, 0.0022], ["Si", 0.8359, 0.6667, 0.9991], ["Si", 0.8298, 0.1675, 0.9994], ["C", 0.1669, 0.6656, 0.0139], ["C", 0.3319, 0.9984, 0.0121], ["C", 0.1673, 0.1668, 0.0132], ["C", 0.3329, 0.5004, 0.015], ["C", 0.5013, 0.8345, 0.0125], ["C", 0.497, 0.3327, 0.0128], ["C", 0.6674, 0.666, 0.0117], ["C", 0.8374, 0.0027, 0.0111], ["C", 0.6657, 0.1664, 0.0146], ["C", 0.8335, 0.5009, 0.014], ["C", 0.0003, 0.8352, 0.0127], ["C", 0.9967, 0.3325, 0.013], ["Si", 0.1668, 0.6666, 0.0532], ["Si", 0.3329, 0.9996, 0.0525], ["Si", 0.1666, 0.1661, 0.0529], ["Si", 0.3336, 0.5003, 0.0537], ["Si", 0.5006, 0.8338, 0.0525], ["Si", 0.4989, 0.3331, 0.0528], ["Si", 0.667, 0.6668, 0.0521], ["Si", 0.8343, 0.0003, 0.0518], ["Si", 0.6666, 0.1662, 0.0535], ["Si", 0.8335, 0.5005, 0.0532], ["Si", 0.9998, 0.834, 0.0525], ["Si", 0.9989, 0.333, 0.053], ["C", 0.1667, 0.5, 0.066], ["C", 0.3333, 0.8333, 0.066], ["C", 0.1667, 1.0, 0.066], ["C", 0.3333, 0.3333, 0.066], ["C", 0.5, 0.6667, 0.066], ["C", 0.5, 0.1667, 0.066], ["C", 0.6667, 0.5, 0.066], ["C", 0.8333, 0.8333, 0.066], ["C", 0.6667, 1.0, 0.066], ["C", 0.8333, 0.3333, 0.066], ["C", 0.0, 0.6667, 0.066], ["C", 0.0, 0.1667, 0.066], ["Si", 0.1667, 0.5, 0.1058], ["Si", 0.3333, 0.8333, 0.1058], ["Si", 0.1667, 1.0, 0.1058], ["Si", 0.3333, 0.3333, 0.1058], ["Si", 0.5, 0.6667, 0.1058], ["Si", 0.5, 0.1667, 0.1058], ["Si", 0.6667, 0.5, 0.1058], ["Si", 0.8333, 0.8333, 0.1058], ["Si", 0.6667, 1.0, 0.1058], ["Si", 0.8333, 0.3333, 0.1058], ["Si", 0.0, 0.6667, 0.1058], ["Si", 0.0, 0.1667, 0.1058], ["C", 0.1667, 0.6667, 0.1191], ["C", 0.3333, 0.0, 0.1191], ["C", 0.1667, 0.1667, 0.1191], ["C", 0.3333, 0.5, 0.1191], ["C", 0.5, 0.8333, 0.1191], ["C", 0.5, 0.3333, 0.1191], ["C", 0.6667, 0.6667, 0.1191], ["C", 0.8333, 0.0, 0.1191], ["C", 0.6667, 0.1667, 0.1191], ["C", 0.8333, 0.5, 0.1191], ["C", 0.0, 0.8333, 0.1191], ["C", 0.0, 0.3333, 0.1191], ["Si", 0.1667, 0.6667, 0.1588], ["Si", 0.3333, 0.0, 0.1588], ["Si", 0.1667, 0.1667, 0.1588], ["Si", 0.3333, 0.5, 0.1588], ["Si", 0.5, 0.8333, 0.1588], ["Si", 0.5, 0.3333, 0.1588], ["Si", 0.6667, 0.6667, 0.1588], ["Si", 0.8333, 0.0, 0.1588], ["Si", 0.6667, 0.1667, 0.1588], ["Si", 0.8333, 0.5, 0.1588], ["Si", 0.0, 0.8333, 0.1588], ["Si", 0.0, 0.3333, 0.1588], ["C", 1.0, 0.5, 0.1719], ["C", 0.1667, 0.8333, 0.1719], ["C", 0.0, 0.0, 0.1719], ["C", 0.1667, 0.3333, 0.1719], ["C", 0.3333, 0.6667, 0.1719], ["C", 0.3333, 0.1667, 0.1719], ["C", 0.5, 0.5, 0.1719], ["C", 0.6667, 0.8333, 0.1719], ["C", 0.5, 1.0, 0.1719], ["C", 0.6667, 0.3333, 0.1719], ["C", 0.8333, 0.6667, 0.1719], ["C", 0.8333, 0.1667, 0.1719], ["Si", 1.0, 0.5, 0.2117], ["Si", 0.1667, 0.8333, 0.2117], ["Si", 0.0, 0.0, 0.2117], ["Si", 0.1667, 0.3333, 0.2117], ["Si", 0.3333, 0.6667, 0.2117], ["Si", 0.3333, 0.1667, 0.2117], ["Si", 0.5, 0.5, 0.2117], ["Si", 0.6667, 0.8333, 0.2117], ["Si", 0.5, 1.0, 0.2117], ["Si", 0.6667, 0.3333, 0.2117], ["Si", 0.8333, 0.6667, 0.2117], ["Si", 0.8333, 0.1667, 0.2117], ["C", 0.1667, 0.6667, 0.2249], ["C", 0.3333, 0.0, 0.2249], ["C", 0.1667, 0.1667, 0.2249], ["C", 0.3333, 0.5, 0.2249], ["C", 0.5, 0.8333, 0.2249], ["C", 0.5, 0.3333, 0.2249], ["C", 0.6667, 0.6667, 0.2249], ["C", 0.8333, 0.0, 0.2249], ["C", 0.6667, 0.1667, 0.2249], ["C", 0.8333, 0.5, 0.2249], ["C", 0.0, 0.8333, 0.2249], ["C", 0.0, 0.3333, 0.2249], ["H", 0.1667, 0.6667, 0.2474], ["H", 0.3333, 0.0, 0.2474], ["H", 0.1667, 0.1667, 0.2474], ["H", 0.3333, 0.5, 0.2474], ["H", 0.5, 0.8333, 0.2474], ["H", 0.5, 0.3333, 0.2474], ["H", 0.6667, 0.6667, 0.2474], ["H", 0.8333, 0.0, 0.2474], ["H", 0.6667, 0.1667, 0.2474], ["H", 0.8333, 0.5, 0.2474], ["H", 0.0, 0.8333, 0.2474], ["H", 0.0, 0.3333, 0.2474], ["O", 0.0011, 0.5087, 0.8428], ["Si", 0.2054, 0.0675, 0.6828], ["O", 0.9458, 0.3945, 0.674], ["Si", 0.2367, 0.3511, 0.901], ["O", 0.8351, 0.6673, 0.7074], ["O", 0.9717, 0.7233, 0.6567], ["O", 0.8527, 0.2121, 0.7525], ["O", 0.4318, 0.4818, 0.7137], ["O", 0.9775, 0.4612, 0.727], ["O", 0.1934, 0.2131, 0.9215], ["O", 0.1493, 0.3851, 0.6995], ["O", 0.0033, 0.6426, 0.9184], ["O", 0.9135, 0.0806, 0.7904], ["O", 0.4171, 0.1348, 0.889], ["Si", 0.9701, 0.2399, 0.7775], ["O", 0.0387, 0.0165, 0.963], ["O", 0.4088, 0.4759, 0.7781], ["Si", 0.1592, 0.1495, 0.6224], ["O", 0.6579, 0.8311, 0.609], ["Si", 0.9034, 0.9199, 0.7911], ["O", 0.3015, 0.495, 0.9222], ["O", 0.7298, 0.3938, 0.7514], ["O", 0.1391, 0.0011, 0.8658], ["O", 0.8834, 0.8683, 0.823], ["O", 0.9863, 0.3708, 0.7969], ["Sr", 0.0711, 0.7836, 0.8332], ["Si", 0.2509, 0.9967, 0.8873], ["O", 0.6305, 0.4818, 0.6573], ["O", 0.7299, 0.2428, 0.7079], ["Sr", 0.9714, 0.0908, 0.7206], ["O", 0.8063, 0.1717, 0.6102], ["O", 0.584, 0.9044, 0.6548], ["Si", 0.524, 0.7734, 0.6309], ["O", 0.4632, 0.4921, 0.9658], ["O", 0.7015, 0.2557, 0.8717], ["O", 0.3286, 0.9774, 0.7957], ["Sr", 0.0376, 0.1383, 0.8478], ["O", 0.2778, 0.8686, 0.8729], ["O", 0.3665, 0.3837, 0.8795], ["Si", 0.8173, 0.3286, 0.7367], ["O", 0.6123, 0.4091, 0.896], ["O", 0.6771, 0.2046, 0.655], ["O", 0.3742, 0.7112, 0.6121], ["O", 0.315, 0.1969, 0.7698], ["O", 0.3073, 0.1612, 0.6094], ["O", 0.1847, 0.6539, 0.6944], ["Sr", 0.597, 0.4115, 0.8016], ["Si", 0.3059, 0.8377, 0.7744], ["Si", 0.8979, 0.4369, 0.8159], ["O", 0.5219, 0.0265, 0.9655], ["O", 0.9914, 0.5436, 0.6127], ["Si", 0.688, 0.1568, 0.8441], ["O", 0.2288, 0.2018, 0.7043], ["O", 0.8311, 0.101, 0.6786], ["O", 0.593, 0.6497, 0.8912], ["O", 0.4315, 0.8287, 0.7588], ["O", 0.3307, 0.6436, 0.9666], ["O", 0.1452, 0.8023, 0.9658], ["Si", 0.2398, 0.024, 0.774], ["O", 0.8436, 0.6777, 0.6087], ["Sr", 0.3905, 0.8816, 0.7044], ["O", 0.5871, 0.5169, 0.8446], ["Sr", 0.6581, 0.8018, 0.8504], ["Si", 0.9853, 0.689, 0.6243], ["O", 0.1741, 0.6964, 0.788], ["Sr", 0.9539, 0.6706, 0.753], ["O", 0.7902, 0.0892, 0.845], ["O", 0.8033, 0.8144, 0.7668], ["O", 0.5446, 0.9089, 0.8843], ["O", 0.4861, 0.4813, 0.6109], ["O", 0.3419, 0.0501, 0.6825], ["O", 0.6366, 0.8818, 0.7084], ["Si", 0.2684, 0.3185, 0.7805], ["Si", 0.4346, 0.8931, 0.8601], ["O", 0.8067, 0.1803, 0.9649], ["Sr", 0.5519, 0.6954, 0.7453], ["Si", 0.1826, 0.0864, 0.9423], ["Si", 0.5841, 0.2461, 0.895], ["O", 0.5083, 0.6481, 0.6515], ["O", 0.0714, 0.955, 0.7828], ["Si", 0.7074, 0.9202, 0.678], ["O", 0.4043, 0.7608, 0.8396], ["O", 0.1932, 0.9755, 0.92], ["Si", 0.6639, 0.1781, 0.6216], ["O", 0.0, 0.5168, 0.9663], ["O", 0.1589, 0.2971, 0.6115], ["Sr", 0.2417, 0.5402, 0.8204], ["O", 0.346, 0.3823, 0.6619], ["O", 0.0527, 0.9286, 0.6961], ["O", 0.1728, 0.3497, 0.9682], ["O", 0.1008, 0.3318, 0.8835], ["Si", 0.6594, 0.1805, 0.9546], ["O", 0.7375, 0.2873, 0.8197], ["O", 0.1358, 0.8223, 0.6106], ["Si", 0.0024, 0.6602, 0.951], ["Si", 0.9084, 0.7802, 0.6822], ["Sr", 0.5295, 0.7771, 0.9246], ["Si", 0.5005, 0.4934, 0.6453], ["Si", 0.3148, 0.4894, 0.9558], ["O", 0.6617, 0.3168, 0.6081], ["Si", 0.5448, 0.4952, 0.8776], ["O", 0.6716, 0.8385, 0.9642], ["O", 0.1431, 0.1043, 0.6546], ["O", 0.0139, 0.0153, 0.6082], ["Sr", 0.9482, 0.4345, 0.8935], ["O", 0.8081, 0.849, 0.671], ["O", 0.5223, 0.0302, 0.6097], ["Si", 0.0758, 0.4887, 0.6975], ["O", 0.8675, 0.5539, 0.8009], ["O", 0.2045, 0.2892, 0.8117], ["O", 0.1224, 0.2846, 0.7607], ["O", 0.5161, 0.0438, 0.8407], ["Si", 0.8019, 0.2381, 0.6774], ["O", 0.6601, 0.3209, 0.968], ["O", 0.3191, 0.1561, 0.9645], ["O", 0.6515, 0.2027, 0.9216], ["Si", 0.2973, 0.3762, 0.6948], ["O", 0.861, 0.6634, 0.9652], ["O", 0.2389, 0.9133, 0.7492], ["Sr", 0.6181, 0.4165, 0.7028]]}, "structure_after_r2scan": {"lattice_angstrom": [[9.228, 5.328, 0.0], [-9.228, 5.328, 0.0], [0.0, 0.0, 47.584]], "sites_fractional": [["Si", 0.9982, 0.5049, 0.5778], ["Si", 0.1623, 0.8321, 0.5764], ["Si", 0.9993, 0.9991, 0.574], ["Si", 0.1647, 0.3278, 0.5775], ["Si", 0.3385, 0.6734, 0.5776], ["Si", 0.3299, 0.1648, 0.5753], ["Si", 0.4968, 0.4946, 0.5773], ["Si", 0.6647, 0.8312, 0.5753], ["Si", 0.5024, 0.0037, 0.5755], ["Si", 0.666, 0.3326, 0.5745], ["Si", 0.8315, 0.667, 0.5745], ["Si", 0.8309, 0.1665, 0.5757], ["C", 0.1684, 0.6673, 0.5641], ["C", 0.3318, 0.998, 0.5638], ["C", 0.1659, 0.1668, 0.5612], ["C", 0.3315, 0.5003, 0.5651], ["C", 0.5008, 0.8361, 0.5626], ["C", 0.4981, 0.3314, 0.5628], ["C", 0.6628, 0.6633, 0.5631], ["C", 0.8314, 0.9994, 0.563], ["C", 0.6668, 0.1671, 0.5612], ["C", 0.8324, 0.4999, 0.5624], ["C", 0.9987, 0.833, 0.5615], ["C", 0.0003, 0.3358, 0.5652], ["Si", 0.1672, 0.6665, 0.5237], ["Si", 0.3328, 0.9992, 0.5233], ["Si", 0.1668, 0.167, 0.5225], ["Si", 0.3326, 0.4999, 0.5241], ["Si", 0.4999, 0.8339, 0.523], ["Si", 0.4995, 0.3331, 0.5231], ["Si", 0.6656, 0.6655, 0.5232], ["Si", 0.8326, 0.9998, 0.523], ["Si", 0.6666, 0.1664, 0.5224], ["Si", 0.8334, 0.4997, 0.5229], ["Si", 0.0001, 0.8333, 0.5226], ["Si", 0.0004, 0.3343, 0.5239], ["C", 0.1667, 0.5, 0.5099], ["C", 0.3333, 0.8333, 0.5099], ["C", 0.1667, 1.0, 0.5099], ["C", 0.3333, 0.3333, 0.5099], ["C", 0.5, 0.6667, 0.5099], ["C", 0.5, 0.1667, 0.5099], ["C", 0.6667, 0.5, 0.5099], ["C", 0.8333, 0.8333, 0.5099], ["C", 0.6667, 1.0, 0.5099], ["C", 0.8333, 0.3333, 0.5099], ["C", 0.0, 0.6667, 0.5099], ["C", 0.0, 0.1667, 0.5099], ["Si", 0.1667, 0.5, 0.4701], ["Si", 0.3333, 0.8333, 0.4701], ["Si", 0.1667, 1.0, 0.4701], ["Si", 0.3333, 0.3333, 0.4701], ["Si", 0.5, 0.6667, 0.4701], ["Si", 0.5, 0.1667, 0.4701], ["Si", 0.6667, 0.5, 0.4701], ["Si", 0.8333, 0.8333, 0.4701], ["Si", 0.6667, 1.0, 0.4701], ["Si", 0.8333, 0.3333, 0.4701], ["Si", 0.0, 0.6667, 0.4701], ["Si", 0.0, 0.1667, 0.4701], ["C", 0.1667, 0.6667, 0.4568], ["C", 0.3333, 0.0, 0.4568], ["C", 0.1667, 0.1667, 0.4568], ["C", 0.3333, 0.5, 0.4568], ["C", 0.5, 0.8333, 0.4568], ["C", 0.5, 0.3333, 0.4568], ["C", 0.6667, 0.6667, 0.4568], ["C", 0.8333, 0.0, 0.4568], ["C", 0.6667, 0.1667, 0.4568], ["C", 0.8333, 0.5, 0.4568], ["C", 0.0, 0.8333, 0.4568], ["C", 0.0, 0.3333, 0.4568], ["Si", 0.1667, 0.6667, 0.4172], ["Si", 0.3333, 0.0, 0.4172], ["Si", 0.1667, 0.1667, 0.4172], ["Si", 0.3333, 0.5, 0.4172], ["Si", 0.5, 0.8333, 0.4172], ["Si", 0.5, 0.3333, 0.4172], ["Si", 0.6667, 0.6667, 0.4172], ["Si", 0.8333, 0.0, 0.4172], ["Si", 0.6667, 0.1667, 0.4172], ["Si", 0.8333, 0.5, 0.4172], ["Si", 0.0, 0.8333, 0.4172], ["Si", 0.0, 0.3333, 0.4172], ["C", 1.0, 0.5, 0.4041], ["C", 0.1667, 0.8333, 0.4041], ["C", 0.0, 0.0, 0.4041], ["C", 0.1667, 0.3333, 0.4041], ["C", 0.3333, 0.6667, 0.4041], ["C", 0.3333, 0.1667, 0.4041], ["C", 0.5, 0.5, 0.4041], ["C", 0.6667, 0.8333, 0.4041], ["C", 0.5, 1.0, 0.4041], ["C", 0.6667, 0.3333, 0.4041], ["C", 0.8333, 0.6667, 0.4041], ["C", 0.8333, 0.1667, 0.4041], ["Si", 1.0, 0.5, 0.3643], ["Si", 0.1667, 0.8333, 0.3643], ["Si", 0.0, 0.0, 0.3643], ["Si", 0.1667, 0.3333, 0.3643], ["Si", 0.3333, 0.6667, 0.3643], ["Si", 0.3333, 0.1667, 0.3643], ["Si", 0.5, 0.5, 0.3643], ["Si", 0.6667, 0.8333, 0.3643], ["Si", 0.5, 1.0, 0.3643], ["Si", 0.6667, 0.3333, 0.3643], ["Si", 0.8333, 0.6667, 0.3643], ["Si", 0.8333, 0.1667, 0.3643], ["C", 0.1667, 0.6667, 0.351], ["C", 0.3333, 0.0, 0.351], ["C", 0.1667, 0.1667, 0.351], ["C", 0.3333, 0.5, 0.351], ["C", 0.5, 0.8333, 0.351], ["C", 0.5, 0.3333, 0.351], ["C", 0.6667, 0.6667, 0.351], ["C", 0.8333, 0.0, 0.351], ["C", 0.6667, 0.1667, 0.351], ["C", 0.8333, 0.5, 0.351], ["C", 0.0, 0.8333, 0.351], ["C", 0.0, 0.3333, 0.351], ["H", 0.1667, 0.6667, 0.3285], ["H", 0.3333, 0.0, 0.3285], ["H", 0.1667, 0.1667, 0.3285], ["H", 0.3333, 0.5, 0.3285], ["H", 0.5, 0.8333, 0.3285], ["H", 0.5, 0.3333, 0.3285], ["H", 0.6667, 0.6667, 0.3285], ["H", 0.8333, 0.0, 0.3285], ["H", 0.6667, 0.1667, 0.3285], ["H", 0.8333, 0.5, 0.3285], ["H", 0.0, 0.8333, 0.3285], ["H", 0.0, 0.3333, 0.3285], ["Si", 0.9998, 0.5, 0.0006], ["Si", 0.1641, 0.828, 0.9998], ["Si", 0.0071, 0.002, 0.9975], ["Si", 0.1655, 0.333, 0.0023], ["Si", 0.3344, 0.6663, 0.0012], ["Si", 0.3328, 0.1658, 0.999], ["Si", 0.4984, 0.5, 0.0003], ["Si", 0.6713, 0.8351, 0.9977], ["Si", 0.5021, 0.001, 0.0003], ["Si", 0.6674, 0.3341, 0.002], ["Si", 0.8362, 0.666, 0.9991], ["Si", 0.8318, 0.1668, 0.0001], ["C", 0.1679, 0.6654, 0.0137], ["C", 0.3323, 0.9982, 0.0118], ["C", 0.1682, 0.1668, 0.013], ["C", 0.3336, 0.5001, 0.0147], ["C", 0.5019, 0.834, 0.0124], ["C", 0.4985, 0.3328, 0.0126], ["C", 0.6681, 0.6656, 0.0118], ["C", 0.839, 0.0024, 0.0114], ["C", 0.6665, 0.1661, 0.0147], ["C", 0.8338, 0.5002, 0.0139], ["C", 0.0007, 0.8346, 0.0126], ["C", 0.9984, 0.3327, 0.0131], ["Si", 0.1669, 0.6665, 0.0531], ["Si", 0.3328, 0.9994, 0.0524], ["Si", 0.1666, 0.166, 0.0528], ["Si", 0.3336, 0.5002, 0.0536], ["Si", 0.5004, 0.8335, 0.0525], ["Si", 0.4992, 0.3331, 0.0527], ["Si", 0.6672, 0.6664, 0.0521], ["Si", 0.8349, 0.0003, 0.0519], ["Si", 0.6667, 0.1662, 0.0535], ["Si", 0.8334, 0.5003, 0.0531], ["Si", 0.9997, 0.8339, 0.0524], ["Si", 0.9991, 0.3331, 0.053], ["C", 0.1667, 0.5, 0.066], ["C", 0.3333, 0.8333, 0.066], ["C", 0.1667, 1.0, 0.066], ["C", 0.3333, 0.3333, 0.066], ["C", 0.5, 0.6667, 0.066], ["C", 0.5, 0.1667, 0.066], ["C", 0.6667, 0.5, 0.066], ["C", 0.8333, 0.8333, 0.066], ["C", 0.6667, 1.0, 0.066], ["C", 0.8333, 0.3333, 0.066], ["C", 0.0, 0.6667, 0.066], ["C", 0.0, 0.1667, 0.066], ["Si", 0.1667, 0.5, 0.1058], ["Si", 0.3333, 0.8333, 0.1058], ["Si", 0.1667, 1.0, 0.1058], ["Si", 0.3333, 0.3333, 0.1058], ["Si", 0.5, 0.6667, 0.1058], ["Si", 0.5, 0.1667, 0.1058], ["Si", 0.6667, 0.5, 0.1058], ["Si", 0.8333, 0.8333, 0.1058], ["Si", 0.6667, 1.0, 0.1058], ["Si", 0.8333, 0.3333, 0.1058], ["Si", 0.0, 0.6667, 0.1058], ["Si", 0.0, 0.1667, 0.1058], ["C", 0.1667, 0.6667, 0.1191], ["C", 0.3333, 0.0, 0.1191], ["C", 0.1667, 0.1667, 0.1191], ["C", 0.3333, 0.5, 0.1191], ["C", 0.5, 0.8333, 0.1191], ["C", 0.5, 0.3333, 0.1191], ["C", 0.6667, 0.6667, 0.1191], ["C", 0.8333, 0.0, 0.1191], ["C", 0.6667, 0.1667, 0.1191], ["C", 0.8333, 0.5, 0.1191], ["C", 0.0, 0.8333, 0.1191], ["C", 0.0, 0.3333, 0.1191], ["Si", 0.1667, 0.6667, 0.1588], ["Si", 0.3333, 0.0, 0.1588], ["Si", 0.1667, 0.1667, 0.1588], ["Si", 0.3333, 0.5, 0.1588], ["Si", 0.5, 0.8333, 0.1588], ["Si", 0.5, 0.3333, 0.1588], ["Si", 0.6667, 0.6667, 0.1588], ["Si", 0.8333, 0.0, 0.1588], ["Si", 0.6667, 0.1667, 0.1588], ["Si", 0.8333, 0.5, 0.1588], ["Si", 0.0, 0.8333, 0.1588], ["Si", 0.0, 0.3333, 0.1588], ["C", 1.0, 0.5, 0.1719], ["C", 0.1667, 0.8333, 0.1719], ["C", 0.0, 0.0, 0.1719], ["C", 0.1667, 0.3333, 0.1719], ["C", 0.3333, 0.6667, 0.1719], ["C", 0.3333, 0.1667, 0.1719], ["C", 0.5, 0.5, 0.1719], ["C", 0.6667, 0.8333, 0.1719], ["C", 0.5, 1.0, 0.1719], ["C", 0.6667, 0.3333, 0.1719], ["C", 0.8333, 0.6667, 0.1719], ["C", 0.8333, 0.1667, 0.1719], ["Si", 1.0, 0.5, 0.2117], ["Si", 0.1667, 0.8333, 0.2117], ["Si", 0.0, 0.0, 0.2117], ["Si", 0.1667, 0.3333, 0.2117], ["Si", 0.3333, 0.6667, 0.2117], ["Si", 0.3333, 0.1667, 0.2117], ["Si", 0.5, 0.5, 0.2117], ["Si", 0.6667, 0.8333, 0.2117], ["Si", 0.5, 1.0, 0.2117], ["Si", 0.6667, 0.3333, 0.2117], ["Si", 0.8333, 0.6667, 0.2117], ["Si", 0.8333, 0.1667, 0.2117], ["C", 0.1667, 0.6667, 0.2249], ["C", 0.3333, 0.0, 0.2249], ["C", 0.1667, 0.1667, 0.2249], ["C", 0.3333, 0.5, 0.2249], ["C", 0.5, 0.8333, 0.2249], ["C", 0.5, 0.3333, 0.2249], ["C", 0.6667, 0.6667, 0.2249], ["C", 0.8333, 0.0, 0.2249], ["C", 0.6667, 0.1667, 0.2249], ["C", 0.8333, 0.5, 0.2249], ["C", 0.0, 0.8333, 0.2249], ["C", 0.0, 0.3333, 0.2249], ["H", 0.1667, 0.6667, 0.2474], ["H", 0.3333, 0.0, 0.2474], ["H", 0.1667, 0.1667, 0.2474], ["H", 0.3333, 0.5, 0.2474], ["H", 0.5, 0.8333, 0.2474], ["H", 0.5, 0.3333, 0.2474], ["H", 0.6667, 0.6667, 0.2474], ["H", 0.8333, 0.0, 0.2474], ["H", 0.6667, 0.1667, 0.2474], ["H", 0.8333, 0.5, 0.2474], ["H", 0.0, 0.8333, 0.2474], ["H", 0.0, 0.3333, 0.2474], ["O", 0.0088, 0.4987, 0.8443], ["Si", 0.1932, 0.0581, 0.6839], ["O", 0.9627, 0.3788, 0.6743], ["Si", 0.253, 0.3497, 0.9004], ["O", 0.8295, 0.6486, 0.7069], ["O", 0.9709, 0.7024, 0.6566], ["O", 0.8728, 0.2077, 0.7541], ["O", 0.4411, 0.4417, 0.7156], ["O", 0.9875, 0.45, 0.7269], ["O", 0.1927, 0.2081, 0.9204], ["O", 0.1955, 0.4269, 0.7003], ["O", 0.0037, 0.6395, 0.9185], ["O", 0.9397, 0.0751, 0.7898], ["O", 0.4339, 0.1268, 0.8892], ["Si", 0.9957, 0.2374, 0.7781], ["O", 0.043, 0.0157, 0.9626], ["O", 0.4356, 0.4678, 0.7794], ["Si", 0.1579, 0.1432, 0.6225], ["O", 0.6525, 0.819, 0.6095], ["Si", 0.9284, 0.9143, 0.7903], ["O", 0.3098, 0.492, 0.9217], ["O", 0.7359, 0.3746, 0.7504], ["O", 0.1612, 0.9911, 0.8644], ["O", 0.897, 0.8536, 0.8216], ["O", 0.0083, 0.3577, 0.8002], ["Sr", 0.0947, 0.7715, 0.8305], ["Si", 0.2672, 0.9884, 0.8877], ["O", 0.638, 0.4854, 0.6568], ["O", 0.7479, 0.222, 0.708], ["Sr", 0.9267, 0.0218, 0.7256], ["O", 0.8097, 0.1679, 0.6101], ["O", 0.5814, 0.8896, 0.6558], ["Si", 0.5175, 0.7608, 0.6311], ["O", 0.4666, 0.4936, 0.9656], ["O", 0.7196, 0.2319, 0.8723], ["O", 0.3545, 0.967, 0.7928], ["Sr", 0.0479, 0.1157, 0.8469], ["O", 0.296, 0.858, 0.8754], ["O", 0.3891, 0.3803, 0.8808], ["Si", 0.8303, 0.3149, 0.7366], ["O", 0.6385, 0.3995, 0.893], ["O", 0.6897, 0.1995, 0.6556], ["O", 0.3698, 0.706, 0.6123], ["O", 0.3363, 0.191, 0.7699], ["O", 0.3064, 0.1563, 0.6095], ["O", 0.1683, 0.6593, 0.6944], ["Sr", 0.6118, 0.3927, 0.7996], ["Si", 0.3137, 0.8226, 0.7712], ["Si", 0.9124, 0.4234, 0.8165], ["O", 0.5246, 0.0266, 0.9656], ["O", 0.9922, 0.5345, 0.6122], ["Si", 0.7017, 0.1378, 0.8437], ["O", 0.1939, 0.1856, 0.7043], ["O", 0.8403, 0.0828, 0.6764], ["O", 0.6223, 0.6417, 0.8899], ["O", 0.4318, 0.806, 0.7543], ["O", 0.3327, 0.643, 0.9661], ["O", 0.1442, 0.8008, 0.9657], ["Si", 0.2621, 0.0178, 0.7729], ["O", 0.8457, 0.6722, 0.6086], ["Sr", 0.3894, 0.8759, 0.7022], ["O", 0.5972, 0.5026, 0.843], ["Sr", 0.6675, 0.7835, 0.8477], ["Si", 0.9857, 0.6783, 0.6238], ["O", 0.1754, 0.6902, 0.7851], ["Sr", 0.9664, 0.6558, 0.7509], ["O", 0.8013, 0.0671, 0.8433], ["O", 0.8347, 0.8212, 0.7639], ["O", 0.5629, 0.8921, 0.884], ["O", 0.4856, 0.4754, 0.6111], ["O", 0.3406, 0.0584, 0.6861], ["O", 0.659, 0.872, 0.7084], ["Si", 0.2913, 0.3136, 0.7813], ["Si", 0.4475, 0.8769, 0.8611], ["O", 0.8118, 0.1783, 0.9657], ["Sr", 0.552, 0.6664, 0.7434], ["Si", 0.1874, 0.085, 0.9421], ["Si", 0.6024, 0.2337, 0.8941], ["O", 0.4927, 0.6318, 0.6519], ["O", 0.0973, 0.9494, 0.7845], ["Si", 0.7135, 0.9046, 0.6765], ["O", 0.406, 0.7406, 0.8408], ["O", 0.2049, 0.9776, 0.9198], ["Si", 0.6693, 0.1755, 0.6219], ["O", 0.0004, 0.5154, 0.9663], ["O", 0.1584, 0.2918, 0.6118], ["Sr", 0.2461, 0.496, 0.8335], ["O", 0.3537, 0.3641, 0.6633], ["O", 0.0449, 0.909, 0.6955], ["O", 0.1749, 0.3498, 0.9676], ["O", 0.1293, 0.341, 0.8797], ["Si", 0.6654, 0.1777, 0.9552], ["O", 0.7524, 0.2719, 0.8202], ["O", 0.1352, 0.8146, 0.6106], ["Si", 0.0018, 0.6581, 0.9511], ["Si", 0.9035, 0.758, 0.6813], ["Sr", 0.5555, 0.7611, 0.9241], ["Si", 0.4999, 0.4844, 0.6456], ["Si", 0.3175, 0.4894, 0.9557], ["O", 0.6656, 0.3139, 0.6088], ["Si", 0.5674, 0.4859, 0.8763], ["O", 0.6799, 0.8404, 0.9648], ["O", 0.1409, 0.0915, 0.6542], ["O", 0.0131, 0.0106, 0.608], ["Sr", 0.9584, 0.4303, 0.8952], ["O", 0.8037, 0.8243, 0.6684], ["O", 0.5256, 0.0284, 0.6103], ["Si", 0.0872, 0.4905, 0.6973], ["O", 0.8811, 0.5358, 0.8001], ["O", 0.2285, 0.2755, 0.8128], ["O", 0.1487, 0.288, 0.762], ["O", 0.5285, 0.0256, 0.841], ["Si", 0.8181, 0.2232, 0.6769], ["O", 0.6633, 0.318, 0.9677], ["O", 0.3228, 0.1595, 0.9642], ["O", 0.6684, 0.1996, 0.9219], ["Si", 0.3012, 0.361, 0.6961], ["O", 0.8604, 0.6614, 0.9651], ["O", 0.2507, 0.9086, 0.747], ["Sr", 0.6187, 0.3814, 0.6992]]}, "definitions": "The barrier for holes is the channel's valence edge less the insulator's, and that for electrons is the insulator's conduction edge less the channel's. By our own rule, the glass's valence edge passes over one filled level for every 20 anions, which in oxides usually puts it 0.2 to 0.7 eV under the highest, and with nitrogen can put it further. Its conduction edge passes over up to as many empty levels that are spread over fewer than ten atoms.", "run_times": ["r²SCAN and HSE06 on the channel's crystal (8 atoms): 8 s on 16 vCPUs (Intel Xeon).", "melt, quench and vibrations of the glass with PET-MAD, 6 runs (108 atoms): 1,005 to 2,732 s each on 4 vCPUs (AMD EPYC, Intel Xeon).", "r²SCAN relaxation of the glass in the DFT code, 6 runs (108 atoms): 101 to 425 s each on 16 vCPUs (AMD EPYC, Intel Xeon).", "levels of the glass in the DFT code, once with HSE06 and twice with dielectric-dependent PBE0, 6 runs (108 atoms): 180 to 678 s each on 16 vCPUs (AMD EPYC, Intel Xeon).", "melt and quench of the insulator on the channel with PET-MAD, 10 runs (288 atoms): 872 to 1,787 s each on 16 vCPUs (AMD EPYC, Intel Xeon).", "r²SCAN relaxation of the stack in the DFT code, 10 runs (384 atoms): 221 to 599 s each on 16 vCPUs (AMD EPYC, Intel Xeon)."]}